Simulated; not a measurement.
{"formula": "Zn4Se3S", "space_group": "P-43m", "property": "self-trapping of a carrier as a small polaron", "of": {"carrier": "electron"}, "method": {"name": "r²SCAN supercell at one k-point, searched from several distortions in PBEsol, with the carrier's self-interaction avoided by taking its energy from an orbital of the distorted, neutral cell and its forces from a run with a twentieth of it", "program": "VASP 6.6.1, with our DFT code for the permittivities", "known_error": "In 34 cases in oxides and halides, of which only three were free holes, it agreed with measurement on whether a carrier traps itself."}, "notes": ["A starting distortion around a single atom was calculated for Zn, and for no other element.", "The remaining notes are on the crystal's structure and ground state.", "The gap in r²SCAN is typically 20 to 30% too narrow, by our tests."], "values": {"trapping_energy_eV": 0.0}, "structure": {"cell": {"a": 5.597}, "sites": [["Zn", "4e", 0.2436, 0.2436, 0.2436], ["Se", "3c", 0, 0.5, 0.5], ["S", "1a", 0, 0, 0]], "relaxed_in": "r²SCAN", "starting_structure": "an ordered model of a disordered alloy, made by putting other elements into a structure from the Materials Project or the Crystallography Open Database and relaxing it with the learned potential PET-OMat"}, "ground_state": {"method": "r²SCAN", "program": "our DFT code", "energy_above_hull_meV_per_atom": 7, "magnetic_order": "none"}, "notes_on_the_results": {"notes": ["The supercell has 48 atoms, and its images lie 9.7 Å apart. In that cell, at one mean-value k-point, away from Γ, VASP relaxed two starting distortions with PBEsol, in which none bound the electron, and then the likeliest of them with r²SCAN. In r²SCAN, at that k-point, the undistorted cell's lowest empty orbital is 45% on Zn, 36% on Se and 19% on S, counting only what lies within spheres about the atoms, which would miss much of it if it is s-like.", "No self-trapped electron was found. From the likeliest starting structure it spread too far to count as localised in both functionals, even when the forces that it exerts on the atoms were artificially increased. So the trapping energy is given as 0. A large polaron, wider than the cell, isn't ruled out."]}, "run_times": {"this_property": ["Our DFT code, r²SCAN single point (8 atoms, 54 k-points): 5 s on 4 vCPUs (AMD EPYC).", "Our DFT code, r²SCAN DFPT Γ-point phonons, permittivity and Born charges with their ground state (8 atoms, 5×5×5 k-mesh, 5×5×5 k-mesh for the density and further k-points of its own for the field's response): 20 s on 16 vCPUs (AMD EPYC).", "pydefect, finite-size charge corrections: 3 s on 4 vCPUs (AMD EPYC)."]}}